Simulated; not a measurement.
{"formula": "VSiO3", "space_group": "C2/c", "property": "band gap and magnetic moments under pressure", "method": {"name": "r²SCAN+U (U = 1 eV on V), from cells of slightly less and more volume with the shape and atoms relaxed, at 0 K", "program": "dft", "known_error": "In our tests of r²SCAN on nine mostly stiff crystals without moments, the gap's dE/d ln V was on average 1.0 eV from the measured one and its dE/dP 7 meV per GPa, though a soft crystal's error per GPa can be many times that, and those tests say nothing of a magnet's slopes."}, "notes": ["The remaining notes are on the crystal's structure and ground state.", "In our tests on oxides, the gap in r²SCAN with a U missed measured ones by 0.5 eV on average, and was about as often too wide as too narrow.", "r²SCAN+U can choose the wrong magnetic order, or give one to a crystal that really has none."], "values": {"gap_slope_with_pressure_meV_per_GPa": 11.6, "gap_slope_with_log_volume_eV": -1.68, "least_direct_gap_slope_with_log_volume_eV": -1.82, "log_moment_slope_with_log_volume": 0.18, "hydrostatic_bulk_modulus_GPa": 145}, "structure": {"cell": {"a": 9.578, "b": 8.985, "c": 4.973, "beta": 100.28}, "sites": [["V", "4e", 0, 0.0936, 0.25], ["V", "4e", 0, 0.7263, 0.25], ["Si", "8f", 0.2007, 0.4103, 0.2916], ["O", "8f", 0.1248, 0.2679, 0.1453], ["O", "8f", 0.1272, 0.0928, 0.6483], ["O", "8f", 0.1475, 0.4434, 0.5891]], "relaxed_in": "r²SCAN+U (U = 1 eV on V)", "starting_structure": "a calculated one from the Materials Project"}, "ground_state": {"method": "r²SCAN+U", "program": "dft", "energy_above_hull_meV_per_atom": 19, "band_gap_eV": 2.54, "magnetic_order": "antiferromagnetic"}, "notes_on_the_results": {"notes": ["With 2% less and more volume (steps of 0.02 in ln V), and the shape and atoms relaxed, in the same magnetic order, the pressure changes by +3.08 and −2.73 GPa, which is a bulk modulus of 145 GPa. Each 1% of volume changes a by 0.32%, b by 0.36% and c by 0.37%, and the angles too.", "The r²SCAN+U gap changes by +34 meV when squeezed and by −33 meV when stretched, so dE/d ln V is −1.68 eV and dE/dP is 11.6 meV per GPa.", "The least direct gap changes by +37 meV when squeezed and by −36 meV when stretched, so its dE/d ln V is −1.82 eV and its dE/dP is 12.5 meV per GPa.", "The integral of the spin density's size, which is 0.58 μB per atom, changes by −0.37% when squeezed and by +0.34% when stretched, so d ln m/d ln V is 0.18."]}, "run_times": {"this_property": ["r²SCAN+U relaxation in a fixed cell, 7 runs (20 atoms, 196 k-points, spin-polarised): from 20 s (1 step) to 98 s (5 steps) on 16 vCPUs (AMD EPYC), summing to 8.4 min.", "r²SCAN+U single point with band energies, 3 runs (20 atoms, 196 k-points, bands at 59 k-points, spin-polarised): 28 to 37 s each on 16 vCPUs (AMD EPYC), summing to 97 s.", "Together these used 2.7 vCPU-hours."]}}